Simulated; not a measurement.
{"formula": "MgCr6P4", "space_group": "P-6m2", "property": "Bader charges", "method": {"name": "r²SCAN, with Bader's analysis of the density", "program": "our DFT code", "known_error": "In our tests on over 100 crystals, our DFT code's and VASP's mean charges of an element differed by 0.01 e in the median, and by about 0.3 e at most, in perchlorates, where our DFT code's match a calculation with all the electrons."}, "notes": ["Sites are numbered by element in the order of the structure's list, and are given only where an element's atoms differ by 0.05 e or more.", "A Bader charge is not an oxidation state: in a salt it's usually smaller, and in an alloy it also counts how the atoms share the space.", "Our own script averages the atoms' charges, and gives any maximum of the density on a bond between two like atoms of a non-metal or metalloid to those atoms.", "Electrons between the atoms, as in an electride, count as an atom's unless the density has a maximum there.", "The remaining notes are on the crystal's structure and ground state.", "r²SCAN puts the magnetic metals Cr, Fe and Co too low in energy beside many of their compounds, so one that has been made can seem unstable, most of all where that element is among its competing phases.", "r²SCAN can give a metal moments that are too large, or that the real one lacks, and can choose the wrong order.", "r²SCAN's large moments on Cr made several metals' volumes over 5% too large in our tests."], "caution": "The crystal's structure or ground state is in some doubt; see the notes after the results.", "structure": {"cell": {"a": 7.097, "c": 3.498}, "sites": [["Mg", "1a", 0, 0, 0], ["Cr", "3j", 0.5397, 0.4603, 0], ["Cr", "3k", 0.2052, 0.7948, 0.5], ["P", "1c", "1/3", "2/3", 0], ["P", "3k", 0.8244, 0.1756, 0.5]], "relaxed_in": "r²SCAN", "starting_structure": "a calculated one from the Open Quantum Materials Database"}, "values": {"mean_charges_e": {"Mg": 1.65, "Cr": 0.76, "P": -1.55}, "charges_of_unlike_sites_e": {"Cr1": 0.84, "Cr2": 0.67, "P1": -1.61, "P2": -1.53}, "mean_basin_volumes_Å3": {"Mg": 5.9, "Cr": 11.1, "P": 20.0}}, "ground_state": {"method": "r²SCAN", "program": "our DFT code", "energy_above_hull_meV_per_atom": 14, "magnetic_order": "antiferromagnetic"}, "notes_on_the_results": {"notes": ["The remaining notes are on the crystal's structure and ground state.", "A non-collinear magnetic order, of which none was calculated, is likely to be lower.", "In its magnetic order, a distortion strains the crystal by up to 0.5% and shifts atoms by up to 0.08 Å, which is averaged out in the structure that is given."]}, "run_times": {"this_property": ["Our DFT code, r²SCAN single point with Bader charges (22 atoms, 300 k-points, spin-polarised): 88 s on 16 vCPUs (AMD EPYC)."]}}